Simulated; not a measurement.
{"fragment": "N2H4", "formula": "H4N2", "covered_by": "F*, 12 in the cell, or 11.8 a nm²", "face": "Ru(0001)", "about": "Part of a network of reactions for the thermal atomic layer deposition of Ru on itself. The slab was cut from the crystal at rev-vdW-DF2's lattice (a = 2.711, c = 4.276 Å), and is 6.4 Å thick, with its lowest 50% of atoms held. In rev-vdW-DF2's tests of this slab with Cl, CO and an adatom, a finer k-mesh than the energies' moved an energy of adsorption by up to 0.01 eV (0.5%), a wider cell (where the site was the same) by 0.01 eV (0.6%), and more held layers by 0.07 eV (3.3%), where the percentages are of those energies' mean size.", "method": "Plane-wave PAW DFT in our DFT code. rev-vdW-DF2 made the structures and vibrations, from starts that learned potentials proposed, and r²SCAN+rVV10, optB88-vdW and RPBE are single points on those structures. optB88-vdW is close kin to rev-vdW-DF2, so their agreement shows little. RPBE has no dispersion, so it binds large fragments too weakly, to the slab and to each other. A star marks what is adsorbed. Energies are electronic, with no zero-point energy unless they say so. PET-MAD ran with D3 dispersion. The slab is Ru64, with its lowest 32 atoms held, in a cell of 1.02 nm² by 22.5 Å, with a dipole correction. Its k-mesh is 2×2 shifted for structures and 3×3 shifted for energies, which are extrapolated from a Gaussian smearing of 0.2 eV. Each energy had a search for lower electronic states. rev-vdW-DF2's also tested for a magnet, and the other methods have spin only where it found one. In a bond or a structure the slab's atoms are marked (s) and the layer's (l), and z is from the slab's highest atom under the layer alone. Atoms count as bonded within 1.22 times the sum of their covalent radii plus 0.1 Å, and hollows of different stacking aren't told apart. Wavenumbers are with the slab held still, so by the reduced mass the stretch of a bond to one of its atoms is too low, by up to about half where that atom is much the lighter. The layer is held still too, so the stretch of a heavy atom's bond to one of its light atoms can be several times too low. The layer's copies are spectators, and whatever the equation names is added to them. Every structure has that same count, which stay whole on the slab but are arranged anew, and its energy is taken against the layer alone, as its own search arranged it, which needn't be the lowest way. What is added can squeeze the spectators into the rest of a small cell, which can cost more than on a wide face at this coverage. Only a metal atom that is added, bare or in a complex, may bond to spectators, and not if one of its ligands is their like. Any other bond to one counts as another species, and so as another step. Whether such a layer would form, or last at a process's temperature, isn't tested here.", "the_layer_alone_in_rev-vdW-DF2": {"copies_by_their_bonds": {"F to 3 Ru": 8, "F to 1 Ru": 4}}, "known_errors": ["Against 9 binding energies of H, O and small molecules on Ru, Rh and Ir, derived from measurements, the mean absolute error was 0.33 eV (29% of the mean size) in rev-vdW-DF2, 0.49 (43%) in r²SCAN+rVV10, 0.33 (29%) in optB88-vdW and 0.29 (25%) in RPBE. In rev-vdW-DF2, all of them were too strong. RPBE's error is mostly that of NH₃ and two alkanes, which it binds too weakly or not at all. In rev-vdW-DF2, 7 differences between them of over 0.2 eV (0.61 on average) were 25% off, and 100% had the right sign. So rev-vdW-DF2 missed our pass mark (0.2 eV and 25%, with differences under 50% off and 85% right in sign). Trends between faces are barely tested. No measured case had a halogen, a precursor or a large ligand, or was on Mo or a compound.", "That check is of clean faces. Among spectators only two values were checked, water's binding among O on Ru and CO's barrier to burning among O on Rh (with 0.44 of a layer, against the measured 0.5), and the mean absolute error was 0.18 eV (20% of the mean size) in rev-vdW-DF2, 0.33 (37%) in r²SCAN+rVV10, 0.18 (21%) in optB88-vdW and 0.27 (30%) in RPBE. These are too few for a pass.", "A lower arrangement may exist. A fragment that is no step's reactant has seldom had such a start.", "Of 161 random states and tops on covered faces, a search twice as long from another seed found one lower by over 0.1 eV for 29 (18%), by 1.12 eV at most, and only a higher one for 25. It found one for 1 of the 2 that had none.", "In 14 random cases with no spin in the narrower cells, VASP's r²SCAN+rVV10 gave the saddles' heights over their two ends within 0.008 eV of this program's on average (1.0% of their mean size), and 0.04 eV at worst."], "search": "The learned potential PET-MAD relaxed 72 starts, and then 48 changes to the lowest. Another learned potential relaxed the lowest again. DFT relaxed 3 of the proposed structures.", "reaction": "N2H4(g) → N2H4*", "its_energy_eV": {"covered": {"rev-vdW-DF2": -3.09, "r²SCAN+rVV10": -3.26, "optB88-vdW": -3.03, "RPBE": -1.8, "range": "1.46 eV, 52% of their mean size (0.23 eV without RPBE)", "signs": "agree"}, "clean": {"rev-vdW-DF2": -1.74, "r²SCAN+rVV10": -1.91, "optB88-vdW": -1.68, "RPBE": -0.78}}, "rise_from_the_clean_face_eV": {"rev-vdW-DF2": -1.35, "r²SCAN+rVV10": -1.35, "optB88-vdW": -1.35, "RPBE": -1.02, "range": "0.33 eV, 26% of their mean size (0.00 eV without RPBE)", "signs": "agree"}, "in_rev-vdW-DF2": {"bonded": "N to 1 Ru (×2)", "bonded_on_the_clean_face": "N to 1 Ru (×2)", "bonds_to_the_slab_Å": {"N1–Ru(s)": [2.16], "N4–Ru(s)": [2.15]}, "own_bonds_Å": {"N1–H2": 1.04, "N1–H3": 1.03, "N1–N4": 1.46, "N4–H5": 1.04, "N4–H6": 1.03}, "bader_charge_e": 0.51, "bader_charges_e": {"N1": -0.7, "H2": 0.48, "H3": 0.47, "N4": -0.7, "H5": 0.48, "H6": 0.47}, "work_function_eV": {"the_layer_alone": 7.5, "with_it": 6.76}, "wavenumbers_cm-1": "203 274 297 393 506 720 724 926 1104 1127 1140 1319 1483 1507 3200 3209 3299 3307", "to_the_nearest_spectators_Å": ["H5–F(l) 2.00", "H2–F(l) 2.01", "H3–F(l) 2.01"], "structure_Å": "N1 0.00 0.00 2.01; H2 0.36 0.87 2.43; H3 0.35 -0.86 2.47; N4 -1.46 0.00 2.00; H5 -1.83 0.87 2.42; H6 -1.81 -0.86 2.46; Ru(s) 0.58 -0.04 -0.07; Ru(s) -2.02 -0.04 -0.07; F(l) -3.42 1.95 1.89; F(l) 1.97 1.95 1.89; F(l) -0.72 -2.46 1.89"}, "run_times": ["a search for a fragment's layers with the learned potential PET-MAD (88 atoms): 1,569 s on 16 vCPUs (AMD EPYC).", "anneals by molecular dynamics, and relaxations with a learned potential, and not DFT (76 atoms): 120 s on one shared H100.", "relaxations with a learned potential, and not DFT, 2 runs (76 to 82 atoms): 1 to 2 s each on one shared H100.", "rev-vdW-DF2 relaxation of a slab in our DFT code, 7 runs (76 to 82 atoms): 44 to 110 s each on 16 vCPUs (AMD EPYC).", "rev-vdW-DF2 single point on a slab in our DFT code, with a search for lower electronic states, 3 runs (76 to 82 atoms): 32 to 321 s each on 16 vCPUs (AMD EPYC, Intel Xeon).", "a search for a fragment's poses with the learned potential PET-MAD (70 atoms): 143 s on 16 vCPUs (AMD EPYC).", "a search for a fragment's poses among spectators with the learned potential PET-MAD (82 atoms): 306 s on 16 vCPUs (AMD EPYC).", "r²SCAN+rVV10 single point on a slab in our DFT code, with a search for lower electronic states, 2 runs (76 to 82 atoms): 122 to 274 s each on 16 vCPUs (AMD EPYC, Intel Xeon).", "optB88-vdW single point on a slab in our DFT code, with a search for lower electronic states, 2 runs (76 to 82 atoms): 39 to 188 s each on 16 vCPUs (AMD EPYC, Intel Xeon).", "RPBE single point on a slab in our DFT code, with a search for lower electronic states, 2 runs (76 to 82 atoms): 35 to 70 s each on 16 vCPUs (AMD EPYC).", "rev-vdW-DF2 force constants of an adsorbate by finite differences in our DFT code (82 atoms): 484 s on 16 vCPUs (AMD EPYC)."]}